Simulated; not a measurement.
{"formula": "NaNi4(CO3)3(OH)3·3H2O", "space_group": "P6_3", "property": "altermagnetism and spin splitting", "method": {"name": "r²SCAN+U+rVV10 (U = 2.4 eV on Ni)", "program": "dft", "known_error": "Its classing of a given order agreed with a second analysis for all 137 antiferromagnets in our tests, and r²SCAN overstated the largest splitting by 40% in the one metal that we set against photoemission (Yang et al., arXiv:2405.12575)."}, "notes": ["These values belong to the calculated collinear order, which may well not be the real one, and another order would have others.", "The remaining notes are on the crystal's structure and ground state.", "In our tests on oxides of divalent Mn or Ni, the gap in r²SCAN with a U was mostly too narrow, by up to 1.8 eV.", "r²SCAN+U+rVV10 can choose the wrong magnetic order, or give one to a crystal that really has none."], "values": {"is_altermagnet": true, "largest_spin_moment_within_a_sphere_μB": 1.7, "wave_type": "g", "mean_splitting_in_the_top_1_eV_of_filled_states_eV": 0.011, "mean_splitting_in_the_bottom_1_eV_of_empty_states_eV": 0.003, "largest_splitting_in_those_filled_states_eV": 0.083, "is_clearly_below_other_sorts_of_order": null, "best_other_order_less_best_altermagnet_meV_per_magnetic_atom": 1.2}, "structure": {"cell": {"a": 10.271, "c": 6.052}, "sites": [["Na", "2a", 0, 0, -0.0029], ["Ni", "2b", "1/3", "2/3", 0.2364], ["Ni", "6c", 0.0024, 0.4878, 0.1247], ["H", "6c", 0.0283, 0.2396, 0.2193], ["H", "6c", 0.083, 0.8048, 0.2434], ["H", "6c", 0.1628, 0.4437, 0.4415], ["C", "6c", 0.2175, 0.7816, 0.8669], ["O", "6c", 0.086, 0.4217, 0.8662], ["O", "6c", 0.0923, 0.1965, 0.2492], ["O", "6c", 0.139, 0.5187, 0.3892], ["O", "6c", 0.1369, 0.7343, 0.6934], ["O", "6c", 0.1823, 0.702, 0.0453]], "relaxed_in": "r²SCAN+U+rVV10 (U = 2.4 eV on Ni)", "starting_structure": "a measured one from the Crystallography Open Database"}, "ground_state": {"method": "r²SCAN+U+rVV10", "program": "dft", "energy_above_hull_meV_per_atom": 6, "magnetic_order": "antiferromagnetic"}, "notes_on_the_results": {"notes": ["In the calculated order, spins are parallel out to 3.02 Å, and opposed in all of the Ni2–Ni2 pairs at 3.04 Å and in all of the Ni1–Ni2 pairs at 3.80 Å. An element's sites are numbered as they come in the structure. The real crystal's pattern can be another.", "It is an altermagnet, of g-wave type. No translation or inversion takes one spin's atoms to the other's, but a sixfold screw rotation does. So the two spins' bands are split, with a sign that changes across four surfaces through Γ. Of the orders that were searched, the best that isn't an altermagnet lies 2.1 meV per Ni higher. An order that alternates from cell to cell is no altermagnet. For each of the 3 distinct ways to double the cell, the one that is most like this order was also run, with no atom moved from this order's own relaxed structure. The lowest of those, which alternates across the (100) planes, lies 1.2 meV per Ni higher. The energy that is given for the best other order counts the lowest of the doubled cells too.", "The splittings leave out spin–orbit coupling, and are between each band and the same band of the other spin at its k-point. A mean splitting is over a mesh of 251 k-points that is skewed to keep off the planes where symmetry allows no splitting. The largest splitting found in the top 1 eV of the filled states is 0.083 eV, between −0.53 and −0.45 eV from the valence top, at a point near k = (0.33, 0.25, 0.19). Bands are paired in order of energy, which understates a splitting where they cross. Here k is in the reciprocal axes of the conventional cell."]}, "run_times": {"this_property": ["r²SCAN+U+rVV10 single point with band energies (64 atoms, 96 k-points, bands at 125 k-points, spin-polarised): 3.6 min on 16 vCPUs (Intel Xeon).", "r²SCAN+U+rVV10 single point, 4 runs (spin-polarised): from 34 s (64 atoms, 96 k-points) to 2.0 min (128 atoms, 48 k-points) on 16 vCPUs (AMD EPYC), summing to 5.4 min.", "Together these used 2.4 vCPU-hours."]}}